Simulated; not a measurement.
{"property": "binding of a point defect to a dislocation", "host": "GaN", "host_structure": "wurtzite", "dislocation": "threading screw (c-type) dislocation", "burgers_vector": "[0001], 5.18 Å long", "line": "[0001]", "form": "a bonding that the learned potential proposed", "defect": "interstitial H", "series": ["Interstitials at the threading screw (c-type) dislocation in GaN, by defect", "Interstitial H at the dislocations of GaN, by dislocation"], "definition": "The defect's energy in the perfect crystal less that at its best place found at the core, each over the same cell without it, so that a positive value means attraction. The defect is defined by the atoms added and removed, and may take any shape. The main value has the Fermi level at the middle of each method's own gap, and on each side the charge that HSE06 makes stable there, among those found. The cores' own bands keep their filling.", "cell": "A periodic cell of 672 atoms, 10.4 Å long along the line, has two straight dislocations of opposite sign. Each lies 18 Å from the nearest other, and the cell was strained to cancel its mean stress, except along the line. One dislocation takes the defect.", "method": "Plane-wave PAW DFT in our DFT code, at 0 K, with no vibrations or spin–orbit coupling. Every run has a cutoff of 330 eV (the middle of its fade, and below the program's default for many elements) and Gaussian smearing of 0.01 eV. r²SCAN relaxed the structures, at its own lattice. The values in HSE06 and a dielectric-dependent r²SCAN hybrid (18.4% exact exchange, which is 1/ε∞ in r²SCAN) are single points on those. Each supercell's energy follows our DFT code's search for lower electronic states, magnetic ones included. The reference is a perfect supercell of 672 atoms with the same length along the line. Forces are under 0.02 eV/Å, at the k-point (¼, ¼, ¼). Charged cells have Kumagai and Oba's correction, with r²SCAN's static permittivity (a mean of 9.9), and the two cells are aligned by the potential at the atoms farthest from the cores. A charge counts only where our own test finds its carriers bound to the defect, and not spread through the cell or along a core. A carrier that only a hybrid's own relaxation would trap is missed.", "search": "At the core the learned potential PET-MAD made 96 relaxations, from unlike hollows and other places and from random leaps. At each charge of the main search another learned potential relaxed 76 starts. DFT relaxed 20 structures: the lowest of those, and at other charges its own lowest and some with a bond opened. The perfect crystal was searched likewise, with 11 in DFT.", "known_errors": "This kind of calculation missed its small check against measurements. In Si, r²SCAN binds neutral O 44% and neutral B 90% more strongly than measured, and neutral Au 53% more weakly, though measurements average over sites. A weaker check of sites, mostly against images of nitride alloys, passed with 9 of 10: in eight cases in GaN, AlN and diamond (four from one experiment) r²SCAN puts the solute on the observed side of the core, as its size alone would, and in GaN it picks the dislocation that gathers more Al, but not the one that gathers more Mg. Binding energies in other hosts, and the charge levels, are unchecked. In 15 repeats, a cell with 1.8 times the atoms changed r²SCAN's binding by 0.025 eV (3%) on average, and by up to 0.08 eV (20%) for a charged dopant in GaAs. In 5, a longer line changed it by 0.016 eV (1%) on average. In 29 random cases, two searches from different seeds, one twice as wide and neither with exchanges of atoms, gave main values within 0.05 eV in 25. For a vacancy and an interstitial in SiC they differed by 0.6 and 0.7 eV (19 and 66%). In 6 cases the energy at some charge differed by over 0.1 eV, so the other charges and the levels are less sure. On 67 bindings in 14 semiconductors, r²SCAN in VASP differed by 0.024 eV (2%) on average, and at most by 0.18 eV (43%), for Cu in InP. That leaves out five in which VASP ended in another spin state, and those in which it gave no value. In 58 tests of r²SCAN, PBEsol and RPBE on small cells, these settings gave forces within 0.5% of those at 600 eV with the default cores.", "charge": {"at_the_core": 1, "in_the_perfect_crystal": 1}, "binding_energy_eV": {"r²SCAN": 2.07, "HSE06": 2.1, "dielectric-dependent r²SCAN hybrid": 2.19}, "agreement": "All find attraction. They span 0.12 eV, or 6% of their mean size.", "by_charge": {"+3": {"r²SCAN at the core": "leaves holes in a band", "r²SCAN in the perfect crystal": "leaves holes in a band"}, "+2": {"r²SCAN at the core": "leaves holes in a band", "r²SCAN in the perfect crystal": "not calculated"}, "+1": {"r²SCAN at the core": "1 N at 1.01 Å, 0.0 μB", "r²SCAN in the perfect crystal": "1 N at 1.01 Å, 0.0 μB", "binding_eV": {"r²SCAN": 2.07, "HSE06": 2.1}}, "0": {"r²SCAN at the core": "1 N at 1.04 Å, 1.0 μB", "r²SCAN in the perfect crystal": "3 Ga + 6 N at 2.01–2.40 Å, 1.0 μB, and metastable, as freeing carriers to a band gains 0.58 eV"}, "−1": {"r²SCAN at the core": "1 N at 1.06 Å, 0.0 μB", "r²SCAN in the perfect crystal": "3 Ga at 1.82 Å, 0.0 μB", "binding_eV": {"r²SCAN": 3.39, "HSE06": 3.44}}, "−3": {"r²SCAN at the core": "leaves electrons in a band", "r²SCAN in the perfect crystal": "not calculated"}}, "charge_levels": {"about": "Transitions between the charges that count, in eV above the perfect crystal's valence edge, so with no shallow, hydrogen-like ones. HSE06 has only the charges that r²SCAN makes stable, or nearly so, in or near its gap, at the core or in the crystal. The core's are given only within the window in which the clean core stays neutral, as judged by the clean array's bands and by opening a bond to trap two carriers, with like trials of one.", "r²SCAN": {"crystal's_gap": 2.37, "in_the_perfect_crystal": {"+1/−1": 2.22}, "window": [1.02, 2.25], "at_the_core": {"+1/−1": 1.56}, "binding_eV_with_the_Fermi_level_at_the_window's_ends": [2.07, 3.39]}, "HSE06": {"crystal's_gap": 3.21, "in_the_perfect_crystal": {"+1/−1": 2.83}, "window": [1.36, 3.07], "at_the_core": {"+1/−1": 2.16}, "binding_eV_with_the_Fermi_level_at_the_window's_ends": [2.1, 3.44]}}, "by_place": {"about": "r²SCAN's binding at each unlike place that it relaxed, with the charge +1 there and in the perfect crystal.", "columns": ["x from the core's middle (Å)", "y", "the clean site's volume (% over the crystal's)", "nearest atoms", "binding (eV)"], "rows": [[1.5, 0.6, 2.4, "1 N at 1.01 Å", 2.07], [0.6, -0.1, 0.4, "1 N at 1.03 Å", 1.81], [1.3, 2.6, -0.3, "1 N at 1.01 Å", 1.77], [2.1, 0.9, 2.4, "1 N at 1.03 Å", 1.73], [1.2, -0.2, 1.7, "1 N at 1.03 Å", 1.69], [-0.8, 0.0, -0.7, "1 N at 1.05 Å", 1.5]]}, "structures_in_r²SCAN": {"about": "Of the main states. Atoms are given in Å from the guest, with z along the line, and at the core y normal to {1-100}. The crystal's nearest neighbours are 1.95 Å apart. An interstitial's clean site is the six nearest atoms of the clean cell. A Löwdin charge depends on its basis, and suits only a comparison of the two places.", "clean_core": {"period_ang": 5.18, "in_5.18_ang_of_line": {"rings_of_3_4_5_or_7_atoms": {"4": 2, "7": 12}, "atoms_without_their_four_usual_neighbours": {"Ga bonded to 1 Ga and 3 N": 2, "N bonded to 3 Ga and 1 N": 2}}, "shortest_and_longest_bonds_ang": {"Ga–N": [1.88, 2.18], "Ga–Ga": [2.25, 2.25], "N–N": [1.48, 1.48]}, "least_and_greatest_bond_angle_deg": [73, 135]}, "at_the_core": {"ang_from_the_core's_middle": 1.6, "clean_site's_Voronoi_volume_percent_over_the_crystal's": 2.4, "electron's_potential_energy_at_the_clean_site_over_the_far_atoms'_eV": 0.03, "nearest_atoms": "1 N at 1.01 Å", "host_atoms_that_moved_over_0.3_bonds": 1, "Lowdin_charge_e": 0.27, "moment_added_to_the_cell_muB": 0.0, "charge_correction_eV": 0.05, "atoms": ["H 0.00 0.00 0.00", "N 0.32 -0.82 -0.51", "Ga -1.39 -1.64 -0.94", "Ga 1.97 -1.40 0.14", "Ga 0.34 -0.36 -2.38", "Ga 0.32 2.08 1.31", "N 0.25 1.53 -2.18", "N -1.39 -1.01 2.27", "Ga -1.32 2.40 -0.99", "Ga 0.38 -0.18 2.93", "Ga -2.95 -0.29 0.00", "N 1.87 -1.12 2.10", "N -1.44 2.51 0.98", "N 1.84 2.49 0.33", "N -2.71 -0.39 1.97", "Ga 1.88 2.39 -1.66", "N -1.48 -1.13 -2.92", "N -2.99 1.46 -1.08"]}, "in_the_perfect_crystal": {"nearest_atoms": "1 N at 1.01 Å", "host_atoms_that_moved_over_0.3_bonds": 1, "Lowdin_charge_e": 0.24, "moment_added_to_the_cell_muB": 0.0, "charge_correction_eV": 0.06, "atoms": ["H 0.00 0.00 0.00", "N 0.00 -0.01 1.01", "Ga 0.00 -0.01 -1.92", "Ga -1.65 0.95 1.45", "Ga 1.65 0.94 1.45", "Ga 0.00 -1.91 1.45", "N -1.62 0.93 -1.90", "N 1.63 0.93 -1.90", "N 0.00 -1.89 -1.90", "N -1.59 2.74 0.74", "N 1.60 2.74 0.74", "N -3.18 0.00 0.74", "N 3.18 0.00 0.74", "N -1.58 -2.76 0.74", "N 1.59 -2.76 0.74", "Ga -1.59 2.76 -1.21", "Ga 1.60 2.76 -1.21", "Ga -3.19 -0.01 -1.21", "Ga 3.20 -0.01 -1.21", "Ga -1.60 -2.77 -1.21", "Ga 1.61 -2.77 -1.21"]}}, "run_times": ["r²SCAN relaxation of the host alone in the dipole's cell, with a search for lower electronic states, in our DFT code (672 atoms): 733 s on 32 vCPUs (AMD EPYC).", "a search of a defect's sites and shapes, with the learned potential PET-MAD, 2 runs (672 atoms): 512 to 847 s each on 16 vCPUs (AMD EPYC).", "r²SCAN relaxation of the defect in the dipole's cell, with a search for lower electronic states, in our DFT code, 19 runs (673 atoms): 982 to 22,372 s each on 32 vCPUs (AMD EPYC, Intel Xeon).", "relaxations with a learned potential, and not DFT, 11 runs (673 atoms): 8 to 49 s each on one shared H100.", "r²SCAN relaxation of the defect in the dipole's cell, with a search for lower electronic states, in our DFT code (673 atoms): 160 s on one H100.", "r²SCAN relaxation of the host after the guest has left, in the dipole's cell, with a search for lower electronic states, in our DFT code, 3 runs (672 atoms): 1,022 to 1,686 s each on 32 vCPUs (AMD EPYC, Intel Xeon).", "r²SCAN relaxation of the host after the guest has left, in the dipole's cell, with a search for lower electronic states, in our DFT code (672 atoms): 45 s on one H100.", "HSE06 single point of the defect in the dipole's cell, with a search for lower electronic states, in our DFT code, 2 runs (673 atoms): 87 to 130 s each on one H100.", "HSE06 single point of the host alone in the dipole's cell, with a search for lower electronic states, in our DFT code (672 atoms): 83 s on one H200.", "r²SCAN relaxation of carriers that the clean core traps, in the dipole's cell, with a search for lower electronic states, in our DFT code, 8 runs (672 atoms): 875 to 9,835 s each on 32 vCPUs (AMD EPYC, AMD EPYC 9755, Intel Xeon).", "HSE06 single point of carriers that the clean core traps, in the dipole's cell, with a search for lower electronic states, in our DFT code (672 atoms): 83 s on one H200.", "HSE06 single point of carriers that the clean core traps, in the dipole's cell, with a search for lower electronic states, in our DFT code, which lacked memory, which ended unfinished, 2 runs: 1,740 to 2,451 s each on 60 vCPUs (AMD EPYC).", "HSE06 single point of carriers that the clean core traps, in the dipole's cell, with a search for lower electronic states, in our DFT code, 2 runs (672 atoms): 4,085 to 4,305 s each on 32 vCPUs (Intel Xeon).", "dielectric-dependent r²SCAN hybrid single point of the defect in the dipole's cell, with a search for lower electronic states, in our DFT code (673 atoms): 119 s on one H100.", "dielectric-dependent r²SCAN hybrid single point of the host alone in the dipole's cell, with a search for lower electronic states, in our DFT code (672 atoms): 111 s on one H100.", "r²SCAN relaxation of the host alone in the perfect supercell, with a search for lower electronic states, in our DFT code (672 atoms): 531 s on 32 vCPUs (AMD EPYC).", "r²SCAN relaxation of the defect in the perfect supercell, with a search for lower electronic states, in our DFT code, 11 runs (673 atoms): 740 to 2,528 s each on 32 vCPUs (AMD EPYC).", "HSE06 single point of the defect in the perfect supercell, with a search for lower electronic states, in our DFT code, 2 runs (673 atoms): 87 to 92 s each on one H100.", "HSE06 single point of the host alone in the perfect supercell, with a search for lower electronic states, in our DFT code (672 atoms): 81 s on one H100.", "dielectric-dependent r²SCAN hybrid single point of the defect in the perfect supercell, with a search for lower electronic states, in our DFT code (673 atoms): 100 s on one H200.", "dielectric-dependent r²SCAN hybrid single point of the host alone in the perfect supercell, with a search for lower electronic states, in our DFT code (672 atoms): 99 s on one H200."]}